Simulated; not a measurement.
{"series": "Knocking an atom off a bare surface, along the normal (class: layered)", "what_changes": "the material, its face and the atom", "about": "These values are gathered from the members' own records, and the series may have further members that aren't given here. A pair of members is compared in the methods that have both. The methods disagree on it if two put it in opposite orders, each by more than any stated margin, and it's otherwise too close to tell if one is within that margin. Signs are counted likewise. A percentage is null where the mean size is within the margin. Agreement between methods doesn't show that they're right.", "quantities": [{"quantity": "the least kick that takes it off, in eV", "methods_and_checks": [{"for": ["a free monolayer of h-BN: B from atom 0, with 3 bonds to N", "a free monolayer of h-BN: N from atom 26, with 3 bonds to B", "a monolayer of MoSe₂: Se from atom 34, with 3 bonds to Mo", "a monolayer of MoS₂: Mo from atom 29, with 6 bonds to S", "a monolayer of MoS₂: S from atom 33, with 3 bonds to Mo", "a monolayer of WSe₂: Se from atom 32, with 3 bonds to W", "a monolayer of WS₂: S from atom 32, with 3 bonds to W"], "about": "Molecular dynamics in r²SCAN in VASP, on few k-points, with each threshold found to within 3%. Where surfaces are compared, each has one site, chosen for its few bonds to the host, and beside a foreign atom if any is. It needn't be the easiest site. A group's atoms all get the same velocity, and the threshold for a recoil of just one of them could be quite different. A sample was searched again in other functionals. Three thresholds in r²SCAN were checked against electron-beam damage. A threshold's largest part is the energy to free an atom, which was checked by 24 elements' cohesive energies, without zero-point or spin–orbit terms. In r²SCAN those are a mean of 0.36 eV (6%) off, and the differences between elements 0.51 eV (25%), of which 94% have the right sign. Those differences miss the mark of 20% that was set beforehand. The three thresholds meet theirs, which counts as a pass for a compound's bare sheet, though only one of them is such a sheet."}, {"for": ["a free sheet of graphene: C from atom 0, with 3 bonds to C", "graphite(0001): C from atom 100, with 3 bonds to C"], "about": "Molecular dynamics in r²SCAN in VASP, on few k-points, with each threshold found to within 3%. Where surfaces are compared, each has one site, chosen for its few bonds to the host, and beside a foreign atom if any is. It needn't be the easiest site. A group's atoms all get the same velocity, and the threshold for a recoil of just one of them could be quite different. A sample was searched again in other functionals. Three thresholds in r²SCAN were checked against electron-beam damage. A threshold's largest part is the energy to free an atom, which was checked by 24 elements' cohesive energies, without zero-point or spin–orbit terms. In r²SCAN those are a mean of 0.36 eV (6%) off, and the differences between elements 0.51 eV (25%), of which 94% have the right sign. The three thresholds meet the marks that were set beforehand, but those differences miss theirs, of 20%, so a comparison between elemental solids is rough."}], "members": [{"member": "a free monolayer of h-BN: B from atom 0, with 3 bonds to N", "r²SCAN": 19.7}, {"member": "a free monolayer of h-BN: N from atom 26, with 3 bonds to B", "note": "Its own record lists doubts.", "r²SCAN": 20.2}, {"member": "a free sheet of graphene: C from atom 0, with 3 bonds to C", "note": "Its own record lists doubts.", "r²SCAN": 20.8, "PBEsol": 21.9, "RPBE": 20.7}, {"member": "a monolayer of MoSe₂: Se from atom 34, with 3 bonds to Mo", "r²SCAN": 6.06}, {"member": "a monolayer of MoS₂: Mo from atom 29, with 6 bonds to S", "note": "It probably has to squeeze past another atom.", "r²SCAN": 20.4}, {"member": "a monolayer of MoS₂: S from atom 33, with 3 bonds to Mo", "r²SCAN": 6.35}, {"member": "a monolayer of WSe₂: Se from atom 32, with 3 bonds to W", "r²SCAN": 6.07}, {"member": "a monolayer of WS₂: S from atom 32, with 3 bonds to W", "r²SCAN": 6.45}, {"member": "graphite(0001): C from atom 100, with 3 bonds to C", "r²SCAN": 21.4}]}, {"quantity": "the frozen removal energy, in eV", "methods_and_checks": ["In VASP, on few k-points. The energy to take the kicked atoms far away with every atom frozen, theirs and the slab's, as single points on the r²SCAN structure. The slab and the free atoms are each neutral, and each the lowest that a few starting spins led to. The other methods start from r²SCAN's electronic states, and only rVV10 has long-range dispersion. Nothing relaxes, so it's more than a desorption energy. It can't be measured."], "members": [{"member": "a free monolayer of h-BN: B from atom 0, with 3 bonds to N", "r²SCAN": 16.9, "r²SCAN+rVV10": 16.97, "PBEsol": 17.41, "RPBE": 15.95, "HSE06": 17.37}, {"member": "a free monolayer of h-BN: N from atom 26, with 3 bonds to B", "note": "Its own record lists doubts.", "r²SCAN": 13.19, "r²SCAN+rVV10": 13.24, "PBEsol": 13.56, "RPBE": 12.57, "HSE06": 13.44}, {"member": "a free sheet of graphene: C from atom 0, with 3 bonds to C", "note": "Its own record lists doubts.", "r²SCAN": 15.37, "r²SCAN+rVV10": 15.54, "PBEsol": 16.23, "RPBE": 14.99}, {"member": "a monolayer of MoSe₂: Se from atom 34, with 3 bonds to Mo", "r²SCAN": 5.65, "r²SCAN+rVV10": 5.9, "PBEsol": 6.24, "RPBE": 4.89, "HSE06": 5.69}, {"member": "a monolayer of MoS₂: Mo from atom 29, with 6 bonds to S", "r²SCAN": 13.7, "r²SCAN+rVV10": 14.03, "PBEsol": 15.32, "RPBE": 13.22, "HSE06": 13.87}, {"member": "a monolayer of MoS₂: S from atom 33, with 3 bonds to Mo", "r²SCAN": 6.03, "r²SCAN+rVV10": 6.25, "PBEsol": 6.65, "RPBE": 5.38, "HSE06": 6.08}, {"member": "a monolayer of WSe₂: Se from atom 32, with 3 bonds to W", "r²SCAN": 5.82, "r²SCAN+rVV10": 6.07, "PBEsol": 6.37, "RPBE": 5.01, "HSE06": 5.9}, {"member": "a monolayer of WS₂: S from atom 32, with 3 bonds to W", "r²SCAN": 6.27, "r²SCAN+rVV10": 6.49, "PBEsol": 6.84, "RPBE": 5.58, "HSE06": 6.37}, {"member": "graphite(0001): C from atom 100, with 3 bonds to C", "r²SCAN": 16.14, "r²SCAN+rVV10": 16.26, "PBEsol": 16.58, "RPBE": 15.36}], "agreement": {"margin": 0.1, "all methods": {"on_each_member's_sign": {"agree": 9, "disagree": 0}, "on_each_pair's_order": {"agree": 36, "disagree": 0}}, "r²SCAN+rVV10 against r²SCAN": {"on_each_member's_sign": {"agree": 9, "disagree": 0}, "on_each_pair's_order": {"agree": 36, "disagree": 0}, "mean_difference": 0.187, "mean_absolute_difference_as_percent_of_the_mean_size": 1.7, "mean_absolute_difference_in_changes_between_members_as_percent_of_their_mean_size": 1.9}, "PBEsol against r²SCAN": {"on_each_member's_sign": {"agree": 9, "disagree": 0}, "on_each_pair's_order": {"agree": 36, "disagree": 0}, "mean_difference": 0.681, "mean_absolute_difference_as_percent_of_the_mean_size": 6.2, "mean_absolute_difference_in_changes_between_members_as_percent_of_their_mean_size": 6.4}, "RPBE against r²SCAN": {"on_each_member's_sign": {"agree": 9, "disagree": 0}, "on_each_pair's_order": {"agree": 36, "disagree": 0}, "mean_difference": -0.68, "mean_absolute_difference_as_percent_of_the_mean_size": 6.2, "mean_absolute_difference_in_changes_between_members_as_percent_of_their_mean_size": 3.6}, "HSE06 against r²SCAN": {"on_each_member's_sign": {"agree": 7, "disagree": 0}, "on_each_pair's_order": {"agree": 21, "disagree": 0}, "mean_difference": 0.166, "mean_absolute_difference_as_percent_of_the_mean_size": 1.7, "mean_absolute_difference_in_changes_between_members_as_percent_of_their_mean_size": 3.1}}}]}